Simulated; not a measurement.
{"series": "Cu in place of Si at the grain boundaries of CoSi (B20)", "what_changes": "the boundary", "about": "These values are gathered from the members' own records, and the series may have further members that aren't given here. A pair of members is compared in the methods that have both. The methods disagree on it if two put it in opposite orders, each by more than any stated margin, and it's otherwise too close to tell if one is within that margin. Signs are counted likewise. A percentage is null where the mean size is within the margin. Agreement between methods doesn't show that they're right.", "quantities": [{"quantity": "segregation energy, in eV: the guest's lowest form at the boundary less its lowest in the bulk, so negative where it's bound", "methods_and_checks": ["A guest is kept to its named sort of site, in the bulk too, though it may prefer another. In our tests on 6 cases in conducting compounds, twice the area moved the lowest segregation energy by 0.03 eV on average (3% of the mean size, and at most 0.05 eV), and the change in the work of separation by 0.02 eV on average (2% of the mean size, and at most 0.03 eV). Harder searches on other potentials found a form over 0.05 eV lower, in the bulk or at the boundary, in 1 of 20 random cases, and on the faces in 1 of 20. The wider cells were of NiAl, RuAl and TiN, the searches were in those, ZrN and TaN, and neither had a silicide or an antisite. Too few measurements could be compared to pass or fail our segregation energies in conducting compounds. Against the only one, a loosely measured free energy in NiAl, r²SCAN bound the guest too strongly, by 438% of the measured size."], "members": [{"member": "Σ5 (210) twin boundary"}, {"member": "Σ3 (112) twin boundary"}, {"member": "Σ3 (111) twin boundary"}]}, {"quantity": "change in the ideal work of separation, in eV for each guest, when the boundary is parted into two free faces, with the guest in its lowest form on or just under either face", "methods_and_checks": ["A guest is kept to its named sort of site, in the bulk too, though it may prefer another. In our tests on 6 cases in conducting compounds, twice the area moved the lowest segregation energy by 0.03 eV on average (3% of the mean size, and at most 0.05 eV), and the change in the work of separation by 0.02 eV on average (2% of the mean size, and at most 0.03 eV). Harder searches on other potentials found a form over 0.05 eV lower, in the bulk or at the boundary, in 1 of 20 random cases, and on the faces in 1 of 20. The wider cells were of NiAl, RuAl and TiN, the searches were in those, ZrN and TaN, and neither had a silicide or an antisite. Too few measurements could be compared to pass or fail our changes to cohesion in conducting compounds. r²SCAN had the right sign for 0 of 2 guests that mechanical tests find to strengthen NiAl's boundaries, or for 2 of 2 with the guest left where the cut finds it. No other compound was checked."], "members": [{"member": "Σ5 (210) twin boundary"}, {"member": "Σ3 (112) twin boundary"}, {"member": "Σ3 (111) twin boundary"}]}]}